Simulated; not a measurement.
{"formula": "Ni7GaGe2", "space_group": "I4/mmm", "property": "Bader charges", "method": {"name": "r²SCAN, with Bader's analysis of the density", "program": "our DFT code", "known_error": "In our tests on over 100 crystals, our DFT code's and VASP's mean charges of an element differed by 0.01 e in the median, and by about 0.3 e at most, in perchlorates, where our DFT code's match a calculation with all the electrons."}, "notes": ["Sites are numbered by element in the order of the structure's list, and are given only where an element's atoms differ by 0.05 e or more.", "A Bader charge is not an oxidation state: in a salt it's usually smaller, and in an alloy it also counts how the atoms share the space.", "Our own script averages the atoms' charges, and gives any maximum of the density on a bond between two like atoms of a non-metal or metalloid to those atoms.", "Electrons between the atoms, as in an electride, count as an atom's unless the density has a maximum there."], "structure": {"cell": {"a": 3.701, "c": 17.95}, "sites": [["Ni", "2a", 0, 0, 0], ["Ni", "4d", 0, 0.5, 0.25], ["Ni", "8g", 0, 0.5, 0.0919], ["Ga", "2b", 0, 0, 0.5], ["Ge", "4e", 0, 0, 0.1702]], "relaxed_in": "r²SCAN", "starting_structure": "a calculated one from the Alexandria database"}, "values": {"mean_charges_e": {"Ni": -0.08, "Ga": 0.41, "Ge": 0.09}, "charges_of_unlike_sites_e": {"Ni1": -0.08, "Ni2": -0.03, "Ni3": -0.11}, "mean_basin_volumes_Å3": {"Ni": 12.0, "Ga": 11.4, "Ge": 13.6}}, "ground_state": {"method": "r²SCAN", "program": "our DFT code", "energy_above_hull_meV_per_atom": 90, "magnetic_order": "none"}, "run_times": {"this_property": ["Our DFT code, r²SCAN single point with Bader charges (10 atoms, 800 k-points): 54 s on 4 vCPUs (AMD EPYC)."]}}